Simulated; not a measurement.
{"material": "amorphous Hf₀.₈Al₀.₂O₁.₉ on monolayer WSe₂", "family": "amorphous insulators on monolayer channels", "design": {"channel": "WSe2", "host": "Hf", "guest": "Al", "share": 0.2, "nitrogen": 0}, "what": "one periodic stack of amorphous Hf₀.₈Al₀.₂O₁.₉ and monolayer WSe₂, with two interfaces", "formula": "Al8Hf32W12H8O80Se24", "method": "A stack is periodic, with one perfect trigonal prismatic sheet of 12 formula units between the two faces of a film of the insulator. The film was melted and quenched alone by the learned potential PET-MAD, with every mass set to 25 u, and four hydrogens on each face, which extra anions balance (two H₂O in an oxide). Restraints kept it within 21 Å, the anions apart, and each hydrogen on an anion near its face. That potential, with D3's dispersion, laid the sheet on the film and set the stack's height. Then r²SCAN+rVV10 relaxed its atoms for up to about eight steps at Γ, and r²SCAN at one other k-point lined up the sheet and the film's middle by the potentials at their atoms. The insulator's edges are medians over 6 cells of the glass alone, which PET-MAD quenched and r²SCAN relaxed. They are from PBE0 with 1/ε∞ of exact exchange, in one snapshot of PET-MAD's zero-point and 300 K vibrations. The sheet is cut from the 2H crystal, as r²SCAN+rVV10 relaxes that. Its edges are the free sheet's in HSE06, each moved as spin–orbit coupling moves r²SCAN's. The code is our DFT code, but for the crystal, the spin–orbit shifts and the glass's ε∞, which are VASP's.", "check_against_measurements": {"summary": "This method failed its check, against 20 barriers for holes by photoemission on MoS₂ and WS₂ of one or more layers. A change of insulator was 1.31 eV off (root mean square), where 0.5 was allowed and predicting no change gives 1.28. The values were 1.0 eV off, and the worst, one each of TiO₂ and ZnO, 2.5 eV. Three changes of channel on silica were 0.95 eV off, against 0.57. Six conduction edges by internal photoemission were from 0.4 eV too low to 1.4 eV too high. These figures are from before hydrogen was tethered to the anions in the melt. The channel's gap, which the barrier for electrons subtracts, is unchecked, as are the density, the permittivity and the bonds.", "properties": {}}, "caveats": ["The barriers rest on the dipoles of the film's faces, which the potential and the assumed amount of hydrogen set, and the standard errors leave that out. The potential feels no long-range field, and nothing keeps a film unpolarised. So a stack's barriers are for the film's middle, between faces whose own can differ by 2 eV. An insulator that is grown on a sheet may meet it quite differently, and its screening of the sheet's gap isn't included.", "A stack has a gap if r²SCAN gives it over 0.3 eV at its one k-point. The others are averaged in, and the mean is unsound if they are the majority.", "By our own rule, a cell is partly crystallised if its cations' strongest Bragg peak is over half a perfect crystal's. Glassy ones have 0.15 to 0.4 of it, and some lie between.", "The hybrid's gaps of these glasses can miss those of real films by about 2 eV either way. Silica's is 9.9 eV against a measured 8.9 (Afanas'ev and Stesmans, 2000).", "The quick quench leaves defects in some films, such as molecules of water, or silicon with under four anions."], "this_stack": {"electron_barrier_ev": 2.511, "hole_barrier_ev": 2.116, "r2scan_gap_at_one_k_point_ev": 2.298}, "mean_of_all_stacks": {"electron_barrier_ev": 1.504, "hole_barrier_ev": 3.123, "percent_with_a_gap": 100.0}, "partly_crystallised": false, "strongest_bragg_peak_of_the_cations": 0.205, "closest_pair_across_without_hydrogen": {"atoms": "Se–O", "angstrom": 3.14}, "hydrogens_on_no_anion": 0, "oxygens_with_two_or_more_hydrogens": 2, "quench_ps": 13.8, "structure_from_learned_potential": {"lattice_angstrom": [[11.424, 0.0, 0.0], [-5.712, 9.894, 0.0], [0.0, 0.0, 24.367]], "sites_fractional": [["W", 0.1763, 0.6777, 0.0685], ["Se", 0.8416, 0.3436, 0.0006], ["Se", 0.8413, 0.3439, 0.1364], ["W", 0.3416, 0.0106, 0.0691], ["Se", 0.0085, 0.6775, 0.0003], ["Se", 0.009, 0.6767, 0.1354], ["W", 0.174, 0.1775, 0.0701], ["Se", 0.8403, 0.8437, 0.0009], ["Se", 0.8421, 0.8449, 0.1372], ["W", 0.3421, 0.5135, 0.0706], ["Se", 0.0092, 0.1776, 0.0011], ["Se", 0.0071, 0.1775, 0.1378], ["W", 0.5081, 0.8442, 0.0695], ["Se", 0.1764, 0.5106, 0.0009], ["Se", 0.1737, 0.5115, 0.1378], ["W", 0.5097, 0.3454, 0.0702], ["Se", 0.1753, 0.0122, 0.0011], ["Se", 0.1743, 0.0097, 0.1373], ["W", 0.6741, 0.6777, 0.0698], ["Se", 0.3426, 0.3473, 0.0038], ["Se", 0.3415, 0.3445, 0.1384], ["W", 0.841, 0.0112, 0.0692], ["Se", 0.5078, 0.6774, 0.0013], ["Se", 0.509, 0.6791, 0.1388], ["W", 0.6741, 0.1768, 0.069], ["Se", 0.3426, 0.8446, 0.0006], ["Se", 0.3411, 0.8441, 0.1374], ["W", 0.8411, 0.5107, 0.0685], ["Se", 0.5077, 0.1787, 0.0012], ["Se", 0.5081, 0.1769, 0.1375], ["W", 0.008, 0.8444, 0.0686], ["Se", 0.6742, 0.5113, 0.0012], ["Se", 0.6768, 0.512, 0.1379], ["W", 0.0089, 0.3442, 0.0691], ["Se", 0.6743, 0.0103, 0.0007], ["Se", 0.6746, 0.0113, 0.1376], ["Hf", 0.1686, 0.6309, 0.5028], ["Hf", 0.4425, 0.6194, 0.591], ["Hf", 0.4042, 0.6354, 0.3544], ["O", 0.3213, 0.8299, 0.4983], ["Hf", 0.7555, 0.4146, 0.708], ["Al", 0.8696, 0.1566, 0.3898], ["O", 0.2725, 0.0135, 0.5862], ["O", 0.5377, 0.9888, 0.4205], ["O", 0.41, 0.7655, 0.6132], ["O", 0.3459, 0.5472, 0.7235], ["O", 0.5358, 0.6489, 0.4189], ["O", 0.5713, 0.6206, 0.7787], ["O", 0.7855, 0.2024, 0.5485], ["O", 0.085, 0.2485, 0.7341], ["O", 0.9999, 0.8163, 0.6342], ["O", 0.0422, 0.7058, 0.4672], ["Hf", 0.0373, 0.1147, 0.4753], ["O", 0.8673, 0.5245, 0.786], ["O", 0.5674, 0.5883, 0.6472], ["Hf", 0.3942, 0.1729, 0.6433], ["O", 0.8276, 0.7632, 0.7995], ["O", 0.017, 0.2739, 0.6407], ["O", 0.4976, 0.0507, 0.6408], ["Hf", 0.3212, 0.1688, 0.5115], ["Hf", 0.1147, 0.4245, 0.3852], ["O", 0.7731, 0.9831, 0.3743], ["O", 0.3516, 0.3417, 0.7861], ["O", 0.3852, 0.8079, 0.3376], ["Hf", 0.0698, 0.6115, 0.7671], ["O", 0.569, 0.9886, 0.539], ["O", 0.5374, 0.8203, 0.7257], ["O", 0.1265, 0.1234, 0.6485], ["O", 0.8049, 0.6075, 0.5735], ["O", 0.2409, 0.2907, 0.4904], ["Al", 0.2072, 0.7169, 0.3615], ["O", 0.4929, 0.0361, 0.7624], ["Al", 0.9211, 0.3366, 0.509], ["O", 0.268, 0.4599, 0.6245], ["Hf", 0.6852, 0.8362, 0.7746], ["Hf", 0.9309, 0.0909, 0.6838], ["O", 0.8412, 0.6175, 0.6843], ["Al", 0.785, 0.3091, 0.322], ["Hf", 0.7014, 0.5597, 0.8125], ["Hf", 0.6505, 0.4605, 0.5217], ["O", 0.7979, 0.1953, 0.4449], ["Hf", 0.9397, 0.8049, 0.7283], ["O", 0.4247, 0.0898, 0.4731], ["O", 0.3132, 0.5657, 0.5187], ["O", 0.3508, 0.2739, 0.5824], ["O", 0.017, 0.4525, 0.4503], ["O", 0.7795, 0.434, 0.3633], ["Hf", 0.7309, 0.7697, 0.3859], ["O", 0.2033, 0.5597, 0.3234], ["O", 0.3488, 0.2977, 0.6871], ["Hf", 0.5872, 0.9572, 0.3472], ["O", 0.04, 0.215, 0.4065], ["O", 0.0238, 0.2587, 0.5259], ["O", 0.9271, 0.2995, 0.3435], ["Hf", 0.4009, 0.4768, 0.4691], ["O", 0.2999, 0.4448, 0.3932], ["O", 0.5933, 0.7833, 0.3294], ["O", 0.464, 0.5302, 0.2921], ["O", 0.8933, 0.9583, 0.6079], ["O", 0.4076, 0.9619, 0.8646], ["O", 0.3523, 0.5303, 0.8581], ["O", 0.2923, 0.0549, 0.7111], ["Hf", 0.6926, 0.2208, 0.6169], ["O", 0.5868, 0.3165, 0.6575], ["Hf", 0.7669, 0.7361, 0.6225], ["O", 0.5314, 0.5472, 0.5351], ["O", 0.2461, 0.6382, 0.4183], ["O", 0.7778, 0.8175, 0.6973], ["O", 0.1385, 0.49, 0.7778], ["O", 0.0227, 0.6407, 0.3581], ["O", 0.1676, 0.728, 0.5793], ["O", 0.6629, 0.1396, 0.3156], ["Hf", 0.3034, 0.948, 0.7799], ["O", 0.1128, 0.0859, 0.5475], ["Hf", 0.6294, 0.1531, 0.4882], ["O", 0.2299, 0.8725, 0.3945], ["O", 0.6479, 0.7885, 0.5776], ["O", 0.0593, 0.5572, 0.6877], ["Hf", 0.3701, 0.894, 0.5783], ["O", 0.7246, 0.6438, 0.328], ["Hf", 0.8783, 0.5373, 0.4333], ["O", 0.8461, 0.9839, 0.4918], ["Hf", 0.1478, 0.4295, 0.6975], ["O", 0.0154, 0.0011, 0.7363], ["O", 0.9707, 0.7421, 0.2535], ["O", 0.9256, 0.8234, 0.3976], ["Al", 0.3689, 0.9339, 0.4404], ["O", 0.7728, 0.3835, 0.4868], ["O", 0.3007, 0.2435, 0.8863], ["Al", 0.0803, 0.8577, 0.428], ["O", 0.004, 0.495, 0.5497], ["O", 0.5719, 0.4702, 0.8695], ["Hf", 0.3804, 0.6523, 0.7986], ["O", 0.2384, 0.0666, 0.8145], ["Hf", 0.1594, 0.2751, 0.5866], ["O", 0.7434, 0.0621, 0.6387], ["O", 0.1522, 0.023, 0.4563], ["O", 0.4798, 0.3481, 0.4731], ["O", 0.2677, 0.7501, 0.7986], ["O", 0.5516, 0.8141, 0.8315], ["O", 0.1074, 0.8038, 0.7513], ["Hf", 0.6071, 0.0152, 0.7086], ["O", 0.7333, 0.2303, 0.7058], ["Hf", 0.8705, 0.6067, 0.3077], ["O", 0.5792, 0.2503, 0.5534], ["Hf", 0.4764, 0.4776, 0.7161], ["O", 0.8187, 0.4245, 0.2643], ["O", 0.834, 0.4135, 0.6299], ["Al", 0.0821, 0.9808, 0.6052], ["O", 0.6137, 0.4285, 0.7525], ["Hf", 0.9761, 0.61, 0.6122], ["Al", 0.3958, 0.404, 0.854], ["Hf", 0.2141, 0.1717, 0.7449], ["O", 0.7814, 0.0321, 0.7466], ["Hf", 0.7508, 0.9855, 0.5604], ["O", 0.7417, 0.5845, 0.4562], ["H", 0.5623, 0.5674, 0.3005], ["H", 0.835, 0.4095, 0.2265], ["H", 0.0208, 0.808, 0.2261], ["H", 0.4606, 0.5521, 0.2539], ["H", 0.477, 0.0542, 0.8714], ["H", 0.2639, 0.1302, 0.8481], ["H", 0.4584, 0.9146, 0.8567], ["H", 0.3213, 0.2275, 0.9226]]}, "structure_after_r2scan": {"lattice_angstrom": [[11.424, 0.0, 0.0], [-5.712, 9.894, 0.0], [0.0, 0.0, 24.367]], "sites_fractional": [["W", 0.2055, 0.6835, 0.0712], ["Se", 0.8719, 0.3505, 0.0033], ["Se", 0.8719, 0.3504, 0.1395], ["W", 0.3718, 0.0174, 0.0718], ["Se", 0.0385, 0.6839, 0.0027], ["Se", 0.0394, 0.6836, 0.1394], ["W", 0.2047, 0.1839, 0.0722], ["Se", 0.8712, 0.8506, 0.003], ["Se", 0.8717, 0.8513, 0.1398], ["W", 0.3719, 0.5193, 0.0723], ["Se", 0.0395, 0.1846, 0.0029], ["Se", 0.0382, 0.1841, 0.1404], ["W", 0.5389, 0.8509, 0.0717], ["Se", 0.2059, 0.5172, 0.0026], ["Se", 0.2047, 0.518, 0.1407], ["W", 0.5402, 0.3514, 0.0724], ["Se", 0.2054, 0.0178, 0.0032], ["Se", 0.2047, 0.0166, 0.1403], ["W", 0.7047, 0.6838, 0.0717], ["Se", 0.374, 0.3535, 0.0054], ["Se", 0.3722, 0.3515, 0.1407], ["W", 0.872, 0.0182, 0.0715], ["Se", 0.5382, 0.6842, 0.003], ["Se", 0.5391, 0.685, 0.1407], ["W", 0.7042, 0.1832, 0.0716], ["Se", 0.3725, 0.8509, 0.003], ["Se", 0.3715, 0.8502, 0.1401], ["W", 0.8716, 0.5179, 0.0714], ["Se", 0.5381, 0.1845, 0.0032], ["Se", 0.5385, 0.1835, 0.1407], ["W", 0.0384, 0.8506, 0.0714], ["Se", 0.7049, 0.5175, 0.003], ["Se", 0.7062, 0.5186, 0.1407], ["W", 0.0399, 0.3511, 0.0716], ["Se", 0.7048, 0.0173, 0.0028], ["Se", 0.7053, 0.0175, 0.1403], ["Hf", 0.162, 0.628, 0.5023], ["Hf", 0.4336, 0.6153, 0.5901], ["Hf", 0.3978, 0.636, 0.3542], ["O", 0.3157, 0.8262, 0.4974], ["Hf", 0.7421, 0.41, 0.7063], ["Al", 0.862, 0.1633, 0.3872], ["O", 0.2635, 0.0094, 0.584], ["O", 0.5316, 0.9866, 0.42], ["O", 0.4043, 0.7635, 0.6131], ["O", 0.329, 0.5442, 0.7256], ["O", 0.5301, 0.6484, 0.4188], ["O", 0.565, 0.6219, 0.7765], ["O", 0.7778, 0.1975, 0.5476], ["O", 0.0761, 0.2399, 0.7316], ["O", 0.9923, 0.8125, 0.6329], ["O", 0.0357, 0.7068, 0.4679], ["Hf", 0.0286, 0.115, 0.4725], ["O", 0.8544, 0.5223, 0.7833], ["O", 0.5572, 0.5867, 0.6476], ["Hf", 0.3857, 0.1689, 0.6416], ["O", 0.8206, 0.7593, 0.7978], ["O", 0.0059, 0.2663, 0.6392], ["O", 0.4882, 0.0447, 0.6402], ["Hf", 0.3118, 0.1649, 0.5097], ["Hf", 0.1074, 0.4293, 0.3836], ["O", 0.7678, 0.9889, 0.3721], ["O", 0.3406, 0.3386, 0.7848], ["O", 0.3808, 0.8103, 0.336], ["Hf", 0.0582, 0.603, 0.767], ["O", 0.5619, 0.9846, 0.5378], ["O", 0.532, 0.8144, 0.7279], ["O", 0.1196, 0.1173, 0.6463], ["O", 0.7945, 0.602, 0.5735], ["O", 0.2326, 0.2859, 0.4871], ["Al", 0.2036, 0.7172, 0.3598], ["O", 0.4797, 0.0205, 0.7618], ["Al", 0.9121, 0.3326, 0.508], ["O", 0.2607, 0.4545, 0.6249], ["Hf", 0.689, 0.8396, 0.7747], ["Hf", 0.9212, 0.0809, 0.6819], ["O", 0.8273, 0.6139, 0.6823], ["Al", 0.7787, 0.3239, 0.3227], ["Hf", 0.6889, 0.5551, 0.8104], ["Hf", 0.6404, 0.4551, 0.5225], ["O", 0.7926, 0.1968, 0.4446], ["Hf", 0.9323, 0.7988, 0.7265], ["O", 0.4154, 0.0857, 0.4716], ["O", 0.3038, 0.5609, 0.5181], ["O", 0.3422, 0.2693, 0.5804], ["O", 0.0117, 0.4526, 0.4509], ["O", 0.7707, 0.4444, 0.3659], ["Hf", 0.7173, 0.7695, 0.3849], ["O", 0.2028, 0.5618, 0.3213], ["O", 0.342, 0.2936, 0.6857], ["Hf", 0.5814, 0.9631, 0.3458], ["O", 0.0317, 0.2188, 0.4044], ["O", 0.0163, 0.2558, 0.5248], ["O", 0.9195, 0.3093, 0.3428], ["Hf", 0.3922, 0.4718, 0.4681], ["O", 0.2914, 0.4461, 0.3935], ["O", 0.5871, 0.7866, 0.3303], ["O", 0.4567, 0.5288, 0.2945], ["O", 0.8868, 0.9548, 0.6049], ["O", 0.3877, 0.9611, 0.8651], ["O", 0.3479, 0.535, 0.8546], ["O", 0.2852, 0.0504, 0.7102], ["Hf", 0.685, 0.2155, 0.616], ["O", 0.5781, 0.3114, 0.6549], ["Hf", 0.757, 0.7307, 0.6216], ["O", 0.5204, 0.5404, 0.5352], ["O", 0.2408, 0.6392, 0.4172], ["O", 0.7751, 0.822, 0.6952], ["O", 0.1, 0.4631, 0.7751], ["O", 0.0219, 0.6307, 0.3598], ["O", 0.1615, 0.7246, 0.5788], ["O", 0.6594, 0.1506, 0.3181], ["Hf", 0.2909, 0.9422, 0.7786], ["O", 0.1044, 0.0827, 0.5447], ["Hf", 0.6209, 0.1492, 0.4874], ["O", 0.2241, 0.8706, 0.3935], ["O", 0.639, 0.7835, 0.5756], ["O", 0.0525, 0.5592, 0.6861], ["Hf", 0.363, 0.8901, 0.5775], ["O", 0.7035, 0.6428, 0.3268], ["Hf", 0.8714, 0.5364, 0.436], ["O", 0.837, 0.9786, 0.4885], ["Hf", 0.1328, 0.4226, 0.6973], ["O", 0.0083, 0.9951, 0.735], ["O", 0.9702, 0.7557, 0.2586], ["O", 0.9155, 0.7926, 0.3867], ["Al", 0.3619, 0.9298, 0.4397], ["O", 0.7648, 0.3801, 0.488], ["O", 0.2815, 0.2449, 0.8857], ["Al", 0.0711, 0.8503, 0.4247], ["O", 0.9949, 0.4918, 0.5491], ["O", 0.5591, 0.4652, 0.8673], ["Hf", 0.3904, 0.6671, 0.7977], ["O", 0.2296, 0.064, 0.8139], ["Hf", 0.1501, 0.2705, 0.5863], ["O", 0.7335, 0.0545, 0.6374], ["O", 0.1326, 0.0149, 0.4513], ["O", 0.4721, 0.3445, 0.4724], ["O", 0.2583, 0.7411, 0.7963], ["O", 0.5594, 0.8209, 0.8329], ["O", 0.0981, 0.7989, 0.7508], ["Hf", 0.5977, 0.0086, 0.7073], ["O", 0.7181, 0.2236, 0.7053], ["Hf", 0.8708, 0.6307, 0.3161], ["O", 0.5685, 0.2424, 0.5528], ["Hf", 0.46, 0.4756, 0.7158], ["O", 0.8176, 0.4467, 0.268], ["O", 0.8256, 0.4083, 0.6298], ["Al", 0.0744, 0.9758, 0.6022], ["O", 0.6002, 0.4265, 0.7497], ["Hf", 0.9684, 0.6053, 0.6113], ["Al", 0.3829, 0.4025, 0.8524], ["Hf", 0.2057, 0.1678, 0.7431], ["O", 0.7752, 0.0312, 0.745], ["Hf", 0.7432, 0.9801, 0.5587], ["O", 0.7341, 0.5827, 0.4592], ["H", 0.5584, 0.5692, 0.3012], ["H", 0.8493, 0.4431, 0.2317], ["H", 0.0271, 0.8186, 0.2314], ["H", 0.4434, 0.5342, 0.2557], ["H", 0.4466, 0.055, 0.8746], ["H", 0.2509, 0.1259, 0.847], ["H", 0.4488, 0.9251, 0.8591], ["H", 0.2952, 0.2302, 0.9232]]}, "definitions": "The barrier for holes is the channel's valence edge less the insulator's, and that for electrons is the insulator's conduction edge less the channel's. By our own rule, the glass's valence edge passes over one filled level for every 20 anions, which in oxides usually puts it 0.2 to 0.7 eV under the highest, and with nitrogen can put it further. Its conduction edge passes over up to as many empty levels that are spread over fewer than ten atoms.", "run_times": ["r²SCAN and HSE06 on the channel in our DFT code, 2 runs (3 to 12 atoms): 24 to 45 s each on 16 vCPUs (AMD EPYC, Intel Xeon).", "melt, quench and vibrations of the glass with PET-MAD, 6 runs (116 atoms): 1,861 to 2,797 s each on 4 vCPUs (AMD EPYC).", "r²SCAN relaxation of the glass in our DFT code, 6 runs (116 atoms): 190 to 754 s each on 16 vCPUs (AMD EPYC, Intel Xeon).", "levels of the glass in our DFT code, once with HSE06 and twice with dielectric-dependent PBE0, 6 runs (116 atoms): 586 to 992 s each on 16 vCPUs (AMD EPYC, Intel Xeon).", "melt and quench of the film with PET-MAD, 16 runs (128 atoms): 2,129 to 2,770 s each on 4 vCPUs (AMD EPYC).", "relaxation of the sheet on the film with PET-MAD and D3, 16 runs (164 atoms): 267 to 908 s each on 4 vCPUs (AMD EPYC, Intel Xeon).", "r²SCAN+rVV10 relaxation of the stack in our DFT code, 16 runs (164 atoms): 98 to 241 s each on 16 vCPUs (AMD EPYC, Intel Xeon)."]}